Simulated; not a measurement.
{"formula": "NH4Sn(SO4)F", "space_group": "P2_1/c", "property": "surface energy and band edges", "of": {"face": "(0 1 0)", "termination": "H, with N at 1.00 Å beneath it as cut"}, "method": {"name": "r²SCAN+rVV10 on a slab, with HSE06 for the band edges that are marked so", "program": "dft", "known_error": "In our tests on ten faces, ionisation energies were on average 0.4 eV off in HSE06 and 0.8 in r²SCAN, and up to 1.1 and 1.7 too low (MgO), and seven faces' affinities 0.3 and 0.4 eV off on average, and up to 0.9 and 1.2; the surface energy is untested."}, "notes": ["Layers, chains or molecules can stay where the learned potential left them, with forces under the limit, so the outer atoms' moves are unsure.", "The cut isn't flat, but goes round some atoms.", "The cut breaks only hydrogen bonds, 5.2 H···O (1.88 Å) per nm², for the two new faces together.", "The slab is bare and stoichiometric. A learned potential (PET-OMat) chose its cut and starting positions, from which r²SCAN+rVV10 relaxed it, with its middle held. A reconstruction may have been missed.", "The values leave out spin–orbit coupling.", "The remaining notes are on the crystal's structure and ground state.", "The gap in r²SCAN+rVV10 is typically 20 to 30% too narrow, by our tests."], "caution": "The crystal's structure or ground state is in some doubt; see the notes after the results.", "values": {"surface_energy_J_per_m2": 0.29, "cleavage_energy_meV_per_A2": 36.2, "ionisation_energy_eV": 5.58, "electron_affinity_eV": 1.12, "ionisation_energy_hse06_eV": 6.08, "electron_affinity_hse06_eV": 0.78, "gap_at_face_eV": 4.46, "tensile_surface_stress_averaged_over_directions_N_per_m": 0.2, "outer_atoms_move_out_from_slab_middle_A": {"H": -0.14}}, "structure": {"cell": {"a": 4.79, "b": 13.935, "c": 8.107, "beta": 89.87}, "sites": [["N", "4e", 0.2354, 0.0518, 0.2399], ["H", "4e", 0.048, 0.0743, 0.2885], ["H", "4e", 0.2325, 0.06, 0.1138], ["H", "4e", 0.2641, -0.0198, 0.2645], ["H", "4e", 0.3979, 0.0902, 0.2901], ["Sn", "4e", 0.1823, 0.7388, 0.9757], ["S", "4e", 0.2793, 0.1443, 0.765], ["O", "4e", 0.1231, 0.1307, 0.6063], ["O", "4e", 0.2045, 0.2405, 0.8323], ["O", "4e", 0.2161, 0.0674, 0.8805], ["O", "4e", 0.4162, 0.6439, 0.7753], ["F", "4e", 0.2708, 0.6309, 0.1363]], "relaxed_in": "r²SCAN+rVV10", "starting_structure": "a measured one from the Crystallography Open Database", "slab": {"atoms": 96, "thickness_A": 27.9, "surface_cell": {"a": 4.79, "b": 8.11, "gamma": 89.9}}}, "ground_state": {"method": "r²SCAN+rVV10", "program": "dft", "energy_above_hull_meV_per_atom": 45, "magnetic_order": "none"}, "notes_on_the_results": {"notes": ["Another cut of this face gives 0.3 J/m².", "The remaining notes are on the crystal's structure and ground state.", "Learned potentials relaxed some other structures of this formula and put them higher, and DFT didn't calculate them, so one may still be lower."]}, "run_times": {"this_property": ["The learned potential PET-OMat, first guess at the structure, which DFT may not use (48 atoms): 13 s on 4 vCPUs (Intel Xeon).", "The learned potential PET-OMat, screening and relaxations of candidate slabs, 5 runs: from 7 s (at most 128 atoms) to 25 min (at most 200 atoms, 9 faces) on 16 vCPUs, summing to 44 min.", "r²SCAN+rVV10 relaxation in a fixed cell, 8 runs (cell with vacuum): from 33 s (48 atoms, 8 k-points, 9 steps) to 6.0 min (144 atoms, 8 k-points, 10 steps) on 16 vCPUs, summing to 21 min.", "r²SCAN+rVV10 single point, 15 runs: from 10 s (96 atoms, 3 k-points, cell with vacuum) to 1.8 min (240 atoms, 6 k-points, cell with vacuum) on 16 vCPUs, summing to 9.3 min.", "r²SCAN+rVV10 single point with band energies, 6 runs: from 13 s (48 atoms, 12 k-points, bands at 1 k-point) to 7.4 min (240 atoms, 6 k-points, bands at 14 k-points, cell with vacuum) on 16 vCPUs (Intel Xeon), summing to 17 min.", "HSE06 single point with band energies (48 atoms, 12 k-points, bands at 1 k-point): 33 s on 16 vCPUs (Intel Xeon).", "HSE06 single point, 4 runs (cell with vacuum): from 24 s (48 atoms, 6 k-points) to 2.8 min (96 atoms, 3 k-points) on 16 vCPUs, summing to 6.5 min.", "Together these used 26 vCPU-hours.", "These runs were for 4 cuts of its faces together."]}}